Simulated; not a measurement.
{"material": "amorphous SiO₂/largely crystalline HfO₂ with an oxide layer of 75% Ba and 25% Mg", "family": "dipole layers between amorphous silica and largely crystalline hafnia", "design": {"dopant": "Ba", "codopant": "Mg", "share": 25}, "added_cations_1e14_per_cm2": {"Ba": 5.44, "Mg": 1.81}, "method": "Learned potentials made this structure. NEP89 quenched the two films, and PET-MAD relaxed them, and then, with every mass set to 25 u, melted the middle of the stack at 5000 K, held it at 3200 K for 4.5 ps, cooled it to 1400 K in 9 ps and then to 100 K, and relaxed it. r²SCAN at 500 eV (PAW, Γ point, dipole correction) then relaxed it for up to 12 steps, towards 0.12 eV/Å. Atoms tagged 0 stayed where the potentials put them, and those tagged 2 moved as one body. The undoped stacks' and crystalline oxides' values were calculated beforehand in the DFT code, with the same PAW files. A threshold shift is the vacuum step of a blank, which is the same stack with a layer of HfO₂, less this stack's.", "check_against_measurements": "This method missed its check: for six elements, differences between mean shifts were 0.32 V off, where 0.25 was allowed and predicting no change gives 0.44. That supports a large change's direction, and not its size. The other quantities are unchecked. No measured shift was compared for Ba.", "limits": "There is no silicon channel, gate metal or fixed charge, and the layer was put at the interface by hand. The potentials have no explicit long-range electrostatics. PET-MAD's energies favour large dipoles more than r²SCAN's do, so it probably exaggerates differences between layers. The slab's free faces can set its gap. The melt's height is fixed by an assumed volume for each oxide, which the added thickness mostly repeats.", "note": "This is one small glass. Its step scatters from glass to glass by 0.6 to 1.2 V, depending on the layer, so only the mean of many is a prediction. A state's shares are as the DFT code divides it among the atoms, and another division would give other shares.", "zero_of_the_shifts": "The blank only adds HfO₂ to HfO₂, which should shift nothing, yet its vacuum step lies 0.26 ± 0.05 V from that of the stack with no layer, for an unknown cause. So the zero of these shifts is unsure by about that much, and those from the blank were mostly more negative than the measured ones.", "threshold_shift_of_all_cells_V": {"mean": -1.314, "standard_error": 0.082, "cells": 126, "mean_from_the_stack_with_no_layer": -1.048}, "r2SCAN": {"vacuum_step_hafnia_less_silica_eV": -0.546, "slab_gap_eV": 3.954, "highest_filled_state_shares": {"O": 0.95, "Si": 0.0, "Hf": 0.05, "Ba": 0.0, "Mg": 0.0}, "lowest_empty_state_shares": {"O": 0.4, "Si": 0.0, "Hf": 0.59, "Ba": 0.0, "Mg": 0.0}, "threshold_shift_V": -0.599, "largest_force_left_eV_per_angstrom": 0.087, "dopants": {"Ba": {"effective_coordination_number": 5.48, "oxygen_bond_angstrom": 2.723, "share_of_its_oxygens_on_Si": 0.52, "share_of_its_oxygens_on_Hf": 0.6}, "Mg": {"effective_coordination_number": 4.27, "oxygen_bond_angstrom": 1.981, "share_of_its_oxygens_on_Si": 0.44, "share_of_its_oxygens_on_Hf": 0.56}}, "Si_O_Si_bridges": 42, "oxygens_on_one_Si": 12, "O_O_bonds": 0}, "structure_from_the_learned_potentials": {"cell_angstrom": [10.5, 10.5, 29.0], "elements": "O O O O O O O O O Si O O Si Si O Si Si Si O O O O O O O Si O O O O O Si O O O O O O O O O O Si Si Si O Si O O O Si O O O Si Si O O Si Si Si O Si O Si Si O O Si O Si Si O Hf O O Hf Hf Hf O O Hf Hf O O O O Hf O O O O Hf Hf Hf Hf Hf O O O O Hf Hf O O O Hf O Hf O O O Hf Hf O O Hf O O Hf O Hf O O O Hf Hf O O O O O O Hf O O O O O O O O O O O Ba O Ba O O Mg Ba O Ba Ba O Ba O Mg O", "tags": "0110111011010100010100100010011100100001110011011111110100010000010011112111221212211112112211111122211222221222112122222212122111112212221211111111111111111111", "positions_angstrom": [[2.528, 2.356, 7.707], [2.37, 8.585, 10.602], [8.888, 10.184, 10.673], [9.384, 2.866, 5.434], [2.66, 2.9, 12.17], [2.317, 5.348, 13.422], [10.011, 0.382, 12.958], [5.701, 1.542, 8.092], [4.049, 2.347, 10.015], [1.383, 7.628, 9.811], [9.777, 0.232, 5.704], [1.25, 6.208, 10.608], [1.121, 2.605, 8.481], [8.712, 10.238, 12.294], [4.651, 5.591, 5.164], [5.046, 5.304, 8.319], [5.757, 1.38, 6.48], [9.018, 9.023, 9.569], [10.267, 6.33, 7.52], [7.305, 0.589, 12.568], [6.161, 8.542, 7.822], [0.676, 4.146, 8.324], [3.93, 8.664, 12.659], [8.3, 8.687, 6.152], [2.06, 7.514, 8.305], [2.782, 2.344, 6.088], [3.189, 0.37, 11.344], [6.246, 7.569, 5.379], [6.214, 5.723, 7.287], [8.514, 8.736, 12.923], [10.345, 8.136, 9.899], [10.355, 5.496, 11.152], [2.756, 3.814, 5.401], [6.211, 10.37, 6.005], [6.652, 2.059, 10.487], [10.495, 1.789, 7.64], [9.468, 9.701, 8.158], [2.093, 6.323, 5.995], [4.251, 1.66, 5.866], [5.028, 9.053, 10.24], [1.426, 2.055, 9.998], [7.63, 8.144, 9.71], [6.706, 8.83, 6.325], [8.045, 3.649, 6.021], [3.699, 9.301, 11.225], [5.923, 2.976, 12.874], [3.29, 5.213, 5.983], [8.143, 6.671, 14.442], [0.414, 4.154, 11.897], [5.148, 6.611, 9.37], [2.811, 1.889, 10.906], [5.618, 4.058, 9.148], [6.87, 6.797, 12.071], [9.597, 6.458, 12.222], [1.117, 7.121, 7.034], [7.096, 2.196, 12.056], [1.428, 1.684, 5.44], [7.371, 4.934, 5.192], [9.78, 4.975, 8.286], [1.676, 3.96, 13.026], [6.162, 5.963, 5.682], [6.855, 2.518, 6.044], [9.676, 9.382, 6.588], [8.59, 4.231, 7.461], [10.389, 1.69, 6.008], [6.005, 8.067, 9.353], [3.717, 4.89, 7.513], [0.492, 8.458, 6.342], [8.178, 7.081, 12.874], [9.402, 5.207, 9.851], [5.529, 2.46, 9.419], [10.049, 6.858, 16.724], [3.572, 9.054, 23.836], [5.95, 3.177, 14.892], [1.9, 9.292, 18.956], [4.237, 3.846, 15.286], [1.823, 2.654, 23.405], [1.823, 7.903, 23.403], [7.118, 4.356, 18.233], [7.074, 6.614, 23.772], [3.186, 2.368, 19.344], [3.572, 5.239, 22.305], [5.323, 7.902, 23.404], [3.455, 7.335, 18.718], [5.299, 6.718, 14.866], [5.127, 0.232, 18.093], [7.178, 4.297, 16.147], [0.076, 10.489, 22.304], [2.026, 9.171, 15.951], [0.924, 3.022, 14.117], [0.07, 3.804, 23.829], [5.321, 9.369, 22.016], [1.889, 3.97, 19.487], [5.129, 1.474, 19.662], [5.165, 6.602, 19.56], [1.725, 0.842, 19.627], [6.826, 6.63, 15.981], [7.179, 5.591, 20.006], [0.074, 6.615, 23.772], [3.574, 1.364, 23.778], [1.823, 4.118, 22.013], [0.715, 9.448, 17.293], [7.05, 9.639, 18.214], [8.825, 9.373, 22.012], [1.825, 1.392, 21.823], [8.826, 6.644, 21.817], [8.823, 2.652, 23.398], [0.074, 9.056, 23.829], [9.012, 1.449, 19.582], [7.07, 3.803, 23.825], [5.319, 1.39, 21.817], [7.074, 1.363, 23.768], [9.115, 6.823, 19.696], [1.638, 7.278, 19.799], [5.323, 6.641, 21.82], [10.494, 8.002, 20.475], [5.321, 2.653, 23.399], [8.822, 4.121, 22.01], [8.828, 1.393, 21.816], [0.072, 5.238, 22.303], [1.825, 6.64, 21.82], [7.073, 10.486, 22.303], [0.479, 2.555, 19.689], [3.573, 3.806, 23.831], [1.876, 4.194, 17.598], [7.072, 5.238, 22.303], [3.573, 10.488, 22.309], [0.395, 5.44, 20.056], [5.787, 5.961, 17.748], [5.752, 3.119, 18.768], [3.436, 5.306, 20.202], [3.622, 0.076, 20.26], [1.826, 9.367, 22.011], [8.824, 7.905, 23.4], [7.056, 0.588, 20.05], [3.572, 6.613, 23.775], [0.073, 1.364, 23.775], [5.32, 4.119, 22.009], [8.26, 8.364, 19.052], [7.073, 9.054, 23.828], [8.783, 6.098, 17.513], [5.693, 8.455, 19.378], [0.336, 5.965, 15.678], [9.814, 8.379, 16.18], [5.637, 1.387, 15.405], [3.245, 1.825, 16.406], [1.128, 0.892, 17.636], [10.196, 3.5, 16.409], [6.757, 8.568, 16.528], [8.457, 2.932, 12.346], [10.156, 2.299, 12.759], [0.839, 8.212, 13.822], [0.527, 7.244, 18.026], [4.674, 5.805, 12.356], [5.728, 9.539, 14.284], [8.641, 3.194, 18.637], [3.066, 6.01, 16.151], [10.442, 0.145, 20.238], [3.954, 9.238, 18.794], [8.684, 0.36, 17.957]]}, "structure_after_r2SCAN": {"cell_angstrom": [10.5, 10.5, 29.0], "elements": "O O O O O O O O O Si O O Si Si O Si Si Si O O O O O O O Si O O O O O Si O O O O O O O O O O Si Si Si O Si O O O Si O O O Si Si O O Si Si Si O Si O Si Si O O Si O Si Si O Hf O O Hf Hf Hf O O Hf Hf O O O O Hf O O O O Hf Hf Hf Hf Hf O O O O Hf Hf O O O Hf O Hf O O O Hf Hf O O Hf O O Hf O Hf O O O Hf Hf O O O O O O Hf O O O O O O O O O O O Ba O Ba O O Mg Ba O Ba Ba O Ba O Mg O", "tags": "0110111011010100010100100010011100100001110011011111110100010000010011112111221212211112112211111122211222221222112122222212122111112212221211111111111111111111", "positions_angstrom": [[2.528, 2.356, 7.707], [2.375, 8.565, 10.608], [8.946, 10.16, 10.665], [9.384, 2.866, 5.434], [2.742, 2.885, 12.105], [2.397, 5.292, 13.36], [10.114, 0.319, 12.936], [5.701, 1.542, 8.092], [4.026, 2.36, 9.94], [1.395, 7.612, 9.81], [9.777, 0.232, 5.704], [1.267, 6.174, 10.561], [1.121, 2.605, 8.481], [8.809, 10.183, 12.287], [4.651, 5.591, 5.164], [5.046, 5.304, 8.319], [5.757, 1.38, 6.48], [9.038, 9.003, 9.561], [10.267, 6.33, 7.52], [7.412, 0.542, 12.566], [6.161, 8.542, 7.822], [0.676, 4.146, 8.324], [3.906, 8.669, 12.681], [8.3, 8.687, 6.152], [2.06, 7.514, 8.305], [2.782, 2.344, 6.088], [3.216, 0.35, 11.288], [6.246, 7.569, 5.379], [6.214, 5.723, 7.287], [8.603, 8.674, 12.898], [10.357, 8.105, 9.874], [10.388, 5.448, 11.114], [2.756, 3.814, 5.401], [6.211, 10.37, 6.005], [6.605, 1.963, 10.471], [10.495, 1.789, 7.64], [9.468, 9.701, 8.158], [2.093, 6.323, 5.995], [4.251, 1.66, 5.866], [5.042, 9.034, 10.254], [1.418, 2.028, 9.99], [7.65, 8.135, 9.68], [6.706, 8.83, 6.325], [8.045, 3.649, 6.021], [3.706, 9.272, 11.234], [6.104, 2.928, 12.862], [3.29, 5.213, 5.983], [8.126, 6.51, 14.321], [0.486, 4.124, 11.847], [5.15, 6.607, 9.362], [2.833, 1.859, 10.856], [5.632, 4.057, 9.151], [6.855, 6.9, 12.002], [9.604, 6.395, 12.16], [1.117, 7.121, 7.034], [7.207, 2.117, 11.981], [1.428, 1.684, 5.44], [7.371, 4.934, 5.192], [9.78, 4.975, 8.286], [1.744, 3.91, 12.976], [6.162, 5.963, 5.682], [6.855, 2.518, 6.044], [9.676, 9.382, 6.588], [8.59, 4.231, 7.461], [10.389, 1.69, 6.008], [6.019, 8.058, 9.36], [3.717, 4.89, 7.513], [0.492, 8.458, 6.342], [8.202, 7.032, 12.8], [9.397, 5.175, 9.843], [5.525, 2.453, 9.408], [10.033, 6.622, 16.583], [3.629, 8.724, 23.652], [5.876, 2.852, 14.862], [1.895, 9.063, 18.718], [4.131, 3.472, 15.143], [1.88, 2.323, 23.222], [1.881, 7.572, 23.219], [7.148, 4.037, 18.111], [7.132, 6.283, 23.588], [3.233, 2.08, 19.204], [3.629, 4.908, 22.121], [5.38, 7.571, 23.22], [3.454, 7.043, 18.562], [5.313, 6.353, 14.737], [5.164, -0.076, 17.904], [7.157, 3.986, 16.021], [0.134, 10.158, 22.121], [1.717, 9.29, 15.807], [1.0, 2.908, 14.007], [0.128, 3.474, 23.645], [5.379, 9.038, 21.832], [1.927, 3.676, 19.339], [5.15, 1.158, 19.467], [5.173, 6.288, 19.408], [1.787, 0.58, 19.479], [6.832, 6.313, 15.87], [7.225, 5.259, 19.846], [0.131, 6.284, 23.588], [3.631, 1.034, 23.594], [1.881, 3.787, 21.83], [0.442, 9.338, 17.264], [7.067, 9.31, 18.087], [8.882, 9.042, 21.828], [1.882, 1.061, 21.64], [8.883, 6.313, 21.634], [8.88, 2.321, 23.214], [0.131, 8.725, 23.646], [9.098, 1.131, 19.411], [7.127, 3.472, 23.641], [5.377, 1.059, 21.634], [7.131, 1.032, 23.585], [9.162, 6.5, 19.538], [1.64, 7.059, 19.647], [5.38, 6.31, 21.636], [10.501, 7.726, 20.352], [5.378, 2.322, 23.215], [8.88, 3.79, 21.827], [8.886, 1.062, 21.632], [0.13, 4.907, 22.12], [1.883, 6.309, 21.636], [7.13, 10.156, 22.119], [0.503, 2.297, 19.649], [3.63, 3.475, 23.647], [1.84, 3.903, 17.458], [7.129, 4.907, 22.119], [3.63, 10.157, 22.125], [0.448, 5.169, 19.879], [5.798, 5.639, 17.612], [5.786, 2.822, 18.636], [3.517, 4.978, 20.021], [3.668, -0.256, 20.076], [1.883, 9.036, 21.828], [8.882, 7.574, 23.216], [7.128, 0.287, 19.814], [3.63, 6.282, 23.591], [0.13, 1.033, 23.591], [5.378, 3.789, 21.825], [8.24, 8.014, 18.928], [7.131, 8.723, 23.645], [8.788, 5.782, 17.327], [5.692, 8.147, 19.203], [0.377, 5.777, 15.538], [9.719, 8.123, 16.06], [5.57, 1.025, 15.222], [2.998, 1.294, 15.956], [1.025, 0.764, 17.568], [10.181, 3.29, 16.275], [6.728, 8.247, 16.414], [8.607, 2.825, 12.032], [10.278, 2.214, 12.581], [0.918, 8.056, 13.798], [0.444, 7.012, 17.923], [4.82, 5.524, 12.312], [5.936, 9.244, 14.116], [8.662, 2.824, 18.409], [3.089, 5.645, 16.066], [10.503, -0.175, 20.053], [3.966, 8.942, 18.588], [8.871, -0.09, 17.785]]}, "run_times": ["melt and quench of 2 cells with the learned potential PET-MAD, 64 runs (160 atoms): 1,938 to 5,224 s each on 4 vCPUs (AMD EPYC, Intel Xeon).", "r²SCAN relaxation, 127 runs (160 atoms): 118 to 1,087 s each on 16 vCPUs (AMD EPYC, Intel Xeon).", "HSE06 single point, 4 runs (160 atoms): 480 to 941 s each on 16 vCPUs (AMD EPYC, Intel Xeon)."]}